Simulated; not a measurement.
{"formula": "SiP2", "space_group": "Pbam", "property": "point defect", "of": {"defect": "Se on P's site", "site": ["P", "4h", 0.0422, 0.8849, 0.5]}, "method": {"name": "HSE06 supercell at one k-point, with the atoms held where r²SCAN+rVV10 left them after a search in PBEsol, and corrected for its size", "program": "VASP 6.6.1, with our DFT code for the band gap and the permittivities, and pydefect 0.10.1 for the correction", "known_error": "Twenty donors' levels were 0.13 eV from measured ones on average, but the eight deeper than 0.1 eV were 0.3 off and the worst 1.2."}, "notes": ["Charges from +1 to −1 were calculated, in a supercell of 72 atoms whose images lie 9.9 Å apart. There, at one mean-value k-point, away from Γ, VASP relaxed twelve defect structures with PBEsol, and then, with r²SCAN+rVV10, the best at each charge that the defect held. A relaxation stops, often at its first step in the second functional, once it is predicted to gain under 4 meV more in the first or 8 meV in the second, and that gain is counted. One that runs out of steps may have up to 50 meV left. The size correction (after Kumagai and Oba) uses a static permittivity of 7.4 to 10.9 by axis. Of three sites it is on the one that is lowest at a charge of +1, by 0.00 and 0.22 eV in PBEsol. Its other charges were started only there, and on another site its levels may differ. Of the four sites that P has, only three were calculated.", "Only the nearest neighbours are listed, so longer bonds may be left out.", "The remaining notes are on the crystal's structure and ground state.", "The gap in r²SCAN+rVV10 is typically 20 to 30% too narrow, by our tests."], "caution": "Some of these results are doubtful; see the notes after them.", "values": {"host_band_gap_eV": 1.88, "stable_charges": [1, 0], "transition_levels": [{"charges": "+1/0", "above_valence_band_eV": null, "below_conduction_band_eV": null}]}, "structure": {"cell": {"a": 9.917, "b": 14.535, "c": 3.439}, "sites": [["Si", "4g", 0.093, 0.1505, 0], ["Si", "4h", 0.1895, 0.7661, 0.5], ["P", "4g", 0.1709, 0.2959, 0], ["P", "4g", 0.2277, 0.5529, 0], ["P", "4h", 0.0422, 0.8849, 0.5], ["P", "4h", 0.1109, 0.6145, 0.5]], "relaxed_in": "r²SCAN+rVV10", "starting_structure": "a calculated one from the Materials Project"}, "ground_state": {"method": "r²SCAN+rVV10", "program": "our DFT code", "energy_above_hull_meV_per_atom": 23, "magnetic_order": "none"}, "notes_on_the_results": {"notes": ["VASP then ran HSE06 on three of the defect's structures and on the perfect cell, with the atoms held. Those are the states that were stable in r²SCAN or might become so, and the hybrid hasn't tested any other charge. The valence-band top is the perfect cell's highest level, moved by r²SCAN's step from its k-point to the true top, and the gap of 1.9 eV is HSE06's by our DFT code.", "A carrier is widely spread in the hybrid. In so small a cell its exchange with itself and the size correction then make its level too deep, so that isn't settled.", "As the Fermi level rises through the gap, the defect's charge goes from +1 to 0. (+1/0) isn't settled, and came out 1.78 eV above the valence-band top and 0.10 eV below the conduction-band bottom. No negative state was found to be stable in the gap (though the crossing (0/−1) lies only 0.17 eV inside the conduction band).", "Counting from the valence-band top, the study from r²SCAN+rVV10's energies, in the same gap, has (+1/0) shallow, about 0.054 eV from the conduction-band bottom by a hydrogen-like model.", "At a charge of +1, it has 3 Si at 2.37 Å, where P had 3 Si at 2.25 Å. At a charge of 0, with one unpaired electron and 36% of the atoms' spin on one Si, one Se and three P, it has 3 Si at 2.36 to 2.41 Å, where P had 3 Si at 2.25 Å.", "At a charge of 0 a carrier has a wide orbital, which in so small a cell gains up to 0.09 eV too much by exchange with itself, so it may be bound that much less.", "At a charge of −1 the extra electrons spread widely from each of the search's usual starting structures that settled in PBEsol, whose conduction band lies too low. So four distorted starting structures were relaxed again at a k-point where that band lies 0.22 eV higher. None gave a settled structure with those electrons localised in the gap. A DX centre isn't ruled out.", "The remaining notes are on the crystal's structure and ground state.", "The crystal lies 23 meV per atom above another structure of this formula, a measured one (COD 8104412) in space group Pa-3, whose strongest bonds, judged by their lengths, form a three-dimensional network."]}, "run_times": {"this_property": ["Our DFT code, r²SCAN single point (24 atoms, 20 k-points): 10 s on 4 vCPUs (AMD EPYC).", "Our DFT code, r²SCAN single point (24 atoms, 84 k-points): 7 s on 16 vCPUs (AMD EPYC).", "Our DFT code, r²SCAN single point with band energies, 2 runs (24 atoms, 20 k-points): 8 s (bands at 24 k-points) and 10 s (bands at 43 k-points) on 16 vCPUs (AMD EPYC).", "Our DFT code, r²SCAN single point with band energies, 2 runs (24 atoms): 11 s (20 k-points, bands at 7 k-points) and 17 s (42 k-points, bands at 4 k-points) on 4 vCPUs.", "Our DFT code, HSE06 single point with band energies (24 atoms, 32 k-points, bands at 4 k-points): 3.3 min on 32 vCPUs (Intel Xeon).", "Our DFT code, r²SCAN DFPT Γ-point phonons, permittivity and Born charges with their ground state (24 atoms, 60 k-points, further k-points of its own for the field's response): 89 s on 16 vCPUs (AMD EPYC).", "pydefect, finite-size charge corrections, 14 runs: 2 to 3 s each on 4 vCPUs (AMD EPYC), summing to 29 s.", "Its runs, timed or not, include those on the perfect crystal, and the semilocal search for the defect's structures."]}}